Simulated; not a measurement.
{"fragment": "Al(acac)I", "formula": "AlC5H7O2I", "abbreviations": {"acac": "acetylacetonate, C5H7O2"}, "face": "θ-CuAl₂(001)", "about": "Part of a network of reactions for the thermal atomic layer deposition of CuAl2 on itself. The slab was cut from the crystal at rev-vdW-DF2's lattice (a = 6.044, c = 4.870 Å), and is 7.1 Å thick, with its lowest 55% of atoms held and Al outermost. In rev-vdW-DF2 it had the lowest surface energy of 29 endings of 9 low-index faces that aren't polar, each in its smallest cell, at chemical potentials midway between those of the film's equilibria with its two neighbouring solids. In rev-vdW-DF2's tests of this slab with Cl, CO and an adatom, a finer k-mesh than the energies' moved an energy of adsorption by up to 0.07 eV (5.8%), a wider cell (where the site was the same) by 0.02 eV (1.8%), and more held layers by 0.10 eV (8.0%), where the percentages are of those energies' mean size. The film is taken to be this form of the crystal, though it may grow in another, or be amorphous.", "method": "Plane-wave PAW DFT. rev-vdW-DF2 made the structures and vibrations, from starts that learned potentials proposed, and r²SCAN+rVV10, optB88-vdW and RPBE are single points on those structures. optB88-vdW is close kin to rev-vdW-DF2, so their agreement shows little, and RPBE has no dispersion, so it binds large fragments too weakly. A star marks what is adsorbed. Each fragment is alone in its cell on a clean face, where a film that grows is crowded and rough. Energies are electronic, with no zero-point energy unless they say so. The slab is Al64Cu24, with its lowest 48 atoms held, in a cell of 1.46 nm² by 25 Å, with a dipole correction. Its k-mesh is 3×3 for structures and 3×3 for energies, which are extrapolated from a Gaussian smearing of 0.2 eV. Each energy had a search for lower electronic states. rev-vdW-DF2's also tested for a magnet, and the other methods have spin only where it found one. Free molecules and solids were relaxed in rev-vdW-DF2 too, in cells and meshes of their own, and each method has one cutoff for them and the slab. Atoms count as bonded within 1.22 times the sum of their covalent radii plus 0.1 Å, and hollows of different stacking aren't told apart. Wavenumbers are with the slab held still, so by the reduced mass the stretch of a bond to one of its atoms is too low, by up to about half where that atom is much the lighter.", "search": "The learned potential PET-MAD relaxed 112 starts, which were made by docking it at random sites. It then tried 96 changes to the lowest. Another learned potential relaxed 144 more starts. DFT relaxed 5 of the proposed structures.", "known_errors": ["Against 9 binding energies of H, O and small molecules on Ru, Rh and Ir, derived from measurements, the mean absolute error was 0.33 eV (29% of the mean size) in rev-vdW-DF2, 0.49 (43%) in r²SCAN+rVV10, 0.33 (29%) in optB88-vdW and 0.29 (25%) in RPBE. In rev-vdW-DF2, all of them were too strong. RPBE's error is mostly that of NH₃ and two alkanes, which it binds too weakly or not at all. In rev-vdW-DF2, 7 differences between them of over 0.2 eV (0.61 on average) were 25% off, and 100% had the right sign. So rev-vdW-DF2 missed our pass mark (0.2 eV and 25%, with differences under 50% off and 85% right in sign). Trends between faces are barely tested. No measured case had a halogen, a precursor or a large ligand, or was on Mo or a compound.", "In all 26 whole reactions that were checked against tabulated enthalpies (of metal halides, carbonyls and RuO₄), all four methods put the way from the gaseous precursor to the film too far uphill, by a mean 1.6 to 1.9 eV a molecule (47% to 57% of the mean size). Their spread doesn't show this error, and how it's shared among the steps is unknown.", "A random 75 early fragments were searched again, about three times as hard and from another seed. In rev-vdW-DF2 that found a state over 0.1 eV lower (3% of a mean formation energy) in 6 of them, by at most 0.8 eV. The larger ones among them had had about 50 to 65 starts on PET-MAD, where later ones have 112."], "first_starts_that_became_something_else_on_PET-MAD": {"Al(acac)* + I*": 8, "Al(cyclo[C(CH3)(O)C(CH3)(O)CH])I*": 1}, "formation_energy_eV": {"reaction": "Al(solid) + 5 CH4(g) + 2 H2O(g) + HI(g) → Al(acac)I* + 9 H2(g)", "rev-vdW-DF2": 0.7, "r²SCAN+rVV10": 1.16, "optB88-vdW": 0.13, "RPBE": 3.16, "range": "3.03 eV, 235% of their mean size (1.03 eV without RPBE)", "signs": "agree"}, "in_rev-vdW-DF2": {"bonded": "Al to 3 Al; O to 1 Al (×2); C to 1 Al", "bonds_to_the_slab_Å": {"Al1–Al(s)": [2.57, 3.04, 3.07], "O7–Al(s)": [1.86], "C10–Al(s)": [2.1], "O15–Al(s)": [1.84]}, "own_bonds_Å": {"C2–C6": 1.49, "Al1–O7": 1.89, "C6–O7": 1.42, "C6–C8": 1.34, "C8–C10": 1.48, "C10–C11": 1.52, "Al1–O15": 1.86, "C10–O15": 1.52, "Al1–I16": 2.53}, "bader_charge_e": -2.07, "bader_charges_e": {"Al1": 1.27, "C2": 0.04, "C6": 0.36, "O7": -1.46, "C8": -0.04, "C10": -0.17, "C11": 0.03, "O15": -1.44, "I16": -0.74}, "work_function_eV": {"clean": 4.06, "with_it": 4.3}, "largest_move_of_a_slab_atom_Å": 0.79, "poses_and_their_eV_above_it_on_the_structures_mesh": [["Al to 3 Al; O to 1 Al (×2); C to 1 Al", 0.0], ["Al to 3 Al; O to 1 Al (×2); C to 1 Al", 0.03], ["Al to 2 Al; C to 1 Al (×2); O to 1 Al", 0.22], ["Al to 3 Al and 1 Cu; O to 1 Al (×2); C to 1 Al", 0.26], ["Al to 3 Al; C to 1 Al; O to 1 Al; I to 1 Al", 0.33]], "structure_Å": "Al1 0.00 0.00 2.37; C2 3.60 -0.55 3.77; H3 3.01 -1.18 4.46; H4 4.27 0.09 4.36; H5 4.20 -1.22 3.14; C6 2.69 0.29 2.94; O7 1.81 -0.48 2.13; C8 2.57 1.62 2.94; H9 3.24 2.18 3.60; C10 1.65 2.46 2.13; C11 1.24 3.71 2.90; H12 0.59 4.36 2.29; H13 0.69 3.44 3.82; H14 2.12 4.30 3.18; O15 0.37 1.73 1.78; I16 -0.57 -0.07 4.83; Al(s) 2.15 -0.62 0.30; Al(s) -1.17 -1.07 0.34; Al(s) -0.40 2.07 0.14; Al(s) 2.64 2.84 0.32"}, "notes_on_the_results": {"doubts": ["It moves an atom of the slab by 0.79 Å, so it doesn't simply lie on the face as that was cut."]}, "run_times": ["a search for a fragment's poses with the learned potential PET-MAD (104 atoms): 1,103 s on 16 vCPUs (AMD EPYC).", "relaxations with a learned potential, and not DFT (104 atoms): 26 s on one shared H100.", "rev-vdW-DF2 relaxation of a slab, 6 runs (88 to 104 atoms): 45 to 282 s each on 16 vCPUs (AMD EPYC).", "rev-vdW-DF2 single point on a slab, with a search for lower electronic states, 3 runs (88 to 104 atoms): 29 to 416 s each on 16 vCPUs (AMD EPYC).", "r²SCAN+rVV10 single point on a slab, with a search for lower electronic states, 2 runs (88 to 104 atoms): 112 to 214 s each on 16 vCPUs (AMD EPYC).", "optB88-vdW single point on a slab, with a search for lower electronic states, 2 runs (88 to 104 atoms): 32 to 76 s each on 16 vCPUs (AMD EPYC).", "RPBE single point on a slab, with a search for lower electronic states, 2 runs (88 to 104 atoms): 34 to 61 s each on 16 vCPUs (AMD EPYC).", "rev-vdW-DF2 force constants of an adsorbate by finite differences in the DFT code, 3 runs (104 atoms): 853 to 1,179 s each on 16 vCPUs (AMD EPYC)."]}